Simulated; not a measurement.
{"formula": "CsTiBr3", "space_group": "C2/m", "property": "band gap and magnetic moments under pressure", "method": {"name": "r²SCAN+U+rVV10 (U = 1.4 eV on Ti), from cells of slightly less and more volume with the shape and atoms relaxed, at 0 K", "program": "dft", "known_error": "In our tests of r²SCAN on nine mostly stiff crystals without moments, the gap's dE/d ln V was on average 1.0 eV from the measured one and its dE/dP 7 meV per GPa, though a soft crystal's error per GPa can be many times that, and those tests say nothing of a magnet's slopes."}, "notes": ["The remaining notes are on the crystal's structure and ground state.", "The crystal's structure is within 0.1 Å of space group P6_3/mmc.", "In our tests on five chlorides and bromides, the gap in r²SCAN with a U was up to 1.5 eV too narrow.", "r²SCAN+U+rVV10 can choose the wrong magnetic order, or give one to a crystal that really has none.", "With a U, an order of the d orbitals can distort a crystal far more than it really does."], "caution": "The crystal's structure or ground state is in some doubt; see the notes after the results.", "structure": {"cell": {"a": 13.143, "b": 7.563, "c": 6.491, "beta": 90.43}, "sites": [["Cs", "4i", 0.3331, 0, 0.2499], ["Ti", "2a", 0, 0, 0], ["Ti", "2c", 0, 0, 0.5], ["Br", "4i", 0.165, 0, 0.7528], ["Br", "8j", 0.0818, 0.2482, 0.2539]], "relaxed_in": "r²SCAN+U+rVV10 (U = 1.4 eV on Ti)", "starting_structure": "a measured one from the Crystallography Open Database"}, "values": {"gap_slope_with_pressure_meV_per_GPa": -76.6, "gap_slope_with_log_volume_eV": 1.41, "least_direct_gap_slope_with_log_volume_eV": 1.35, "log_moment_slope_with_log_volume": 0.03, "hydrostatic_bulk_modulus_GPa": 18.4}, "ground_state": {"method": "r²SCAN+U+rVV10", "program": "dft", "energy_above_hull_meV_per_atom": 0, "band_gap_eV": 1.9, "magnetic_order": "antiferromagnetic", "kind_of_order_is_decided_in_this_method": false}, "notes_on_the_results": {"notes": ["With 2% less and more volume (steps of 0.02 in ln V), and the shape and atoms relaxed, in the same magnetic order, the pressure changes by +0.39 and −0.34 GPa, which is a bulk modulus of 18.4 GPa. Each 1% of volume changes a by 0.35%, b by 0.34% and c by 0.31%, and the angles too.", "The r²SCAN+U+rVV10 gap changes by −29 meV when squeezed and by +28 meV when stretched, so dE/d ln V is 1.41 eV and dE/dP is −76.6 meV per GPa.", "The least direct gap changes by −27 meV when squeezed and by +27 meV when stretched, so its dE/d ln V is 1.35 eV and its dE/dP is −73.6 meV per GPa.", "The integral of the spin density's size, which is 0.42 μB per atom, changes by −0.05% when squeezed and by +0.05% when stretched, so d ln m/d ln V is 0.03.", "The remaining notes are on the crystal's structure and ground state.", "The crystal's relaxation began in space group P6_3/mmc with 10 atoms in the primitive cell, and didn't keep that symmetry.", "The magnetic order is undecided, since the lowest states are too close to rank with confidence.", "The gap depends on the order: in r²SCAN+U+rVV10 and on the same k-points, another state, with a net moment of 2.0 μB per formula unit, has a gap that is 0.12 eV narrower."]}, "run_times": {"this_property": ["r²SCAN+U+rVV10 relaxation in a fixed cell, 11 runs (20 atoms, 64 k-points, spin-polarised): from 39 s (1 step) to 2.7 min (3 steps) on 16 vCPUs (AMD EPYC), summing to 17 min.", "r²SCAN+U+rVV10 single point with band energies, 3 runs (20 atoms, 64 k-points, spin-polarised): from 37 s (bands at 38 k-points) to 2.3 min (bands at 37 k-points) on 16 vCPUs, summing to 3.7 min.", "Together these used 5.5 vCPU-hours."]}}